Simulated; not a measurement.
{"formula": "K2Cu2PuTe4", "space_group": "C2/m", "property": "electric field gradients and quadrupole couplings", "method": {"name": "r²SCAN+rVV10", "program": "dft", "known_error": "In our tests on 74 crystals, none a known magnet or with a U, 83 quadrupole couplings lay typically 10% from the measured ones, but small ones can be far off, and in four salts with nearly degenerate d orbitals Fe's Mössbauer splittings were mostly 1.6 to 3 times too large."}, "notes": ["The gradients are for atoms at rest. Vzz is the tensor's principal value of largest size. A coupling is the size of eQVzz/h, for the isotope's tabulated quadrupole moment Q (Stone, IAEA, INDC(NDS)-0833, 2021). A site's number counts its element's sites in the structure's order.", "Spin–orbit coupling is left out, which can move the gradients at and beside Pu and Te. In our tests it moved some heavy elements' by next to nothing, and Bi's in Bi₂Se₃ by over half.", "The gradients are those of the magnetic state, whose order, uneven filling of the orbitals or slight distortion can give a site a gradient or an asymmetry that the structure's symmetry forbids. Where it makes a site's atoms differ, the largest is given. An NQR line leaves out the hyperfine field of that order, which would split it.", "The remaining notes are on the crystal's structure and ground state.", "A partly filled 5f shell has several states in r²SCAN, and a calculation can end in one that is up to 0.1 eV per atom above the lowest, with another gap and another ranking of the magnetic orders. In our tests, r²SCAN's volumes for metals with moments on plutonium ran from 6% too small to 10% too large.", "The ground state's moments on plutonium are the spins alone, without the orbital moments that spin–orbit coupling brings. The real moments on plutonium, and their order, may be quite different, and in many such metals they vanish.", "DFT can miss strong correlation in the 5f bands of plutonium, so the real states at the Fermi level may be quite different.", "r²SCAN+rVV10 can give a metal moments that are too large, or that the real one lacks, and can choose the wrong order."], "caution": "Some of these results are doubtful; see the notes after them.", "values": {"sites": {"K": {"Vzz_1e21_V_per_m2": -0.67, "asymmetry": 0.05, "isotope": "39K", "quadrupole_coupling_size_MHz": 0.971, "highest_NQR_line_MHz": 0.485}, "Cu": {"Vzz_1e21_V_per_m2": -1.12, "asymmetry": 0.84, "Vzz_axis": "towards a neighbouring Te", "isotope": "63Cu", "quadrupole_coupling_size_MHz": 5.95, "highest_NQR_line_MHz": 3.31}, "Pu": {"Vzz_1e21_V_per_m2": null}, "Te1": {"Vzz_1e21_V_per_m2": -18.8, "asymmetry": 0.42}, "Te2": {"Vzz_1e21_V_per_m2": 14.9, "asymmetry": 0.04}}}, "structure": {"cell": {"a": 15.773, "b": 4.252, "c": 8.431, "beta": 109.6}, "sites": [["K", "4i", 0.1318, 0, 0.5518], ["Cu", "4i", 0.3127, 0, 0.0063], ["Pu", "2a", 0, 0, 0], ["Te", "4i", 0.2048, 0, 0.1877], ["Te", "4i", 0.4748, 0, 0.2418]], "relaxed_in": "r²SCAN+rVV10", "starting_structure": "a calculated one from the Alexandria database"}, "ground_state": {"method": "r²SCAN+rVV10", "program": "dft", "energy_above_hull_meV_per_atom": 3, "magnetic_order": "antiferromagnetic"}, "notes_on_the_results": {"notes": ["In 10²¹ V/m², Vzz comes out as −3.2 (asymmetry 0.56) at Pu. That isn't given as a value, since the f shell may be partly filled, and this calculation can't be relied on for which of its orbitals are filled.", "At Cu, a coarser mesh of k-points changes the gradient by 7%.", "By Löwdin's projections, Cu's d orbitals hold 9.79 electrons, and dxy + dx²−y² − (dxz + dyz)/2 − dz² is −0.03, with z along the axis of Vzz. These counts move charge from anions to cations, so they compare only between sites with like neighbours, and to about 0.03 electron. A positive imbalance makes Vzz more positive, but uneven p orbitals, which aren't counted, often outweigh it.", "At K, Te1 and Te2, a coarser mesh of k-points may change the gradient by up to a quarter, or by 0.04 × 10²¹ V/m² where it is small.", "Where the asymmetry is near 1, Vzz's sign and axis say little."]}, "run_times": {"this_property": ["r²SCAN+rVV10 single point with electric field gradients, 2 runs (18 atoms, spin-polarised): 5.1 min (180 k-points) and 7.3 min (364 k-points) on 16 vCPUs.", "r²SCAN+rVV10 single point (18 atoms, 180 k-points, spin-polarised): 4.6 min on 16 vCPUs (AMD EPYC).", "Together these used 4.5 vCPU-hours."]}}